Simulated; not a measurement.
{"formula": "YPd3Cu2", "space_group": "P6/mmm", "property": "orbital make-up of the electronic states", "method": {"name": "r²SCAN, with Löwdin's projections of the states", "program": "our DFT code", "known_error": "In our tests on 61 crystals, our DFT code and VASP agreed within 0.05 eV on a centre and 1 point on a share nine times in ten, but another choice of orbitals often changes a share by 10 to 60% of itself, and typically moves a centre by 0.1 eV, or by 0.3 for an early metal's d and 0.7 for a metal's p."}, "notes": ["Our DFT code projects the states on free atoms' orbitals, made orthogonal by Löwdin's method, and our own script averages over energy, so counts and shares are approximate.", "A shell's centre is the mean energy of the middle 80% of its filled states, over all its element's atoms, and its marks are the means around their 10% and 90% points. Its count includes its share of the bonds, so a formally empty shell has one too.", "Energies are from the Fermi level, and states are counted down to −12 eV, or −17 for Y 4d. A shell may have gaps between its marks, so its centre is a mean and needn't be a level. Weight in a distant band can pull a mark far out, and the centre too.", "Densities of states are of both spins, and are converged to about 5%, except beside narrow peaks and in dips. Those at the Fermi level are averaged over about 0.1 eV, so beside a steep edge they take in its tail.", "The rest of the states lies in shells that aren't named, such as most elements' outer s, or in no orbital, as between the atoms. Most metals' empty p shells aren't projected on, so their neighbours' counts and shares take in part of that weight.", "The d shell of Y is wide enough to take in part of the neighbours' states, so its weight in the filled states and at the Fermi level can be too high."], "values": {"filled_shells": {"Y 4d": {"electrons_per_atom": 1.8, "centre_eV": -2.8, "lower_mark_eV": -5.0, "upper_mark_eV": -0.6}, "Pd 4d": {"electrons_per_atom": 9.4, "centre_eV": -3.01, "lower_mark_eV": -4.8, "upper_mark_eV": -1.1}, "Cu 3d": {"electrons_per_atom": 9.7, "centre_eV": -2.72, "lower_mark_eV": -4.2, "upper_mark_eV": -1.5}}, "states_at_the_fermi_level_per_eV_per_atom": 0.46, "mean_states_per_eV_per_atom_in_ranges_from_the_fermi_level": {"−1.5 to 0 eV": 0.85, "−0.3 to 0 eV": 0.45, "0 to 0.3 eV": 0.41, "0 to 1.5 eV": 0.43}, "shares_at_the_fermi_level_percent": {"Pd 4d": 37, "Y 4d": 20, "Cu 3d": 8, "the rest": 36}, "states_at_the_fermi_level_per_eV_per_atom_of_its_element": {"Y 4d": 0.55, "Pd 4d": 0.33, "Cu 3d": 0.1}}, "structure": {"cell": {"a": 5.324, "c": 4.043}, "sites": [["Y", "1a", 0, 0, 0], ["Pd", "3g", 0.5, 0, 0.5], ["Cu", "2c", "1/3", "2/3", 0]], "relaxed_in": "r²SCAN", "starting_structure": "a calculated one from the Alexandria database"}, "ground_state": {"method": "r²SCAN", "program": "our DFT code", "energy_above_hull_meV_per_atom": 126, "magnetic_order": "none"}, "notes_on_the_results": {"notes": ["Within 1.5 eV of the Fermi level the density of states, per eV and atom and averaged over about 0.1 eV, is highest (1.60) at the lower end of that range. Within 1.5 eV of the Fermi level it is lowest (0.31) at +0.50 eV."]}, "run_times": {"this_property": ["Our DFT code, r²SCAN single point with density of states (6 atoms, 576 k-points, 3,136-point k-mesh for the density of states): 29 s on 4 vCPUs (Intel Xeon)."]}}